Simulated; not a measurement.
{"formula": "TaON", "space_group": "P2_1/c", "property": "point defect", "of": {"defect": "O on N's site"}, "method": {"name": "HSE06 supercell at one k-point, with the atoms relaxed from where r²SCAN left them after a search in PBEsol, and corrected for its size, with r²SCAN's changes of energy in a larger supercell of 192 atoms", "program": "VASP 6.6.1, with our DFT code for the band gap and the permittivities, and pydefect 0.10.1 for the correction", "known_error": "This sort of defect wasn't checked systematically, but donors' levels deeper than 0.1 eV were 0.3 eV from measured ones on average, and anion vacancies' 0.5 eV; those tests had no larger supercell and no relaxation in the hybrid."}, "notes": ["Charges from +1 to −1 were calculated, in a supercell of 96 atoms whose images lie 10.4 Å apart. There, at one mean-value k-point, away from Γ, VASP relaxed 14 defect structures with PBEsol, and then, with r²SCAN, the best at each charge that the defect held. A relaxation stops, often at its first step in the second functional, once it is predicted to gain under 4 meV more in the first or 8 meV in the second, and that gain is counted. One that runs out of steps may have up to 50 meV left. The size correction (after Kumagai and Oba) uses a static permittivity of 19 to 33 by axis.", "Only the nearest neighbours are listed, so longer bonds may be left out.", "A shallow level's depth isn't the hybrid's own, since the model takes its mass and permittivity from the study in r²SCAN. In such a compound of Ta, HSE06's gap may be too wide as well as too narrow, and the levels' depths err with it.", "The remaining notes are on the crystal's structure and ground state.", "The gap in r²SCAN is typically 20 to 30% too narrow, by our tests."], "caution": "Some of these results are doubtful; see the notes after them.", "values": {"host_band_gap_eV": 3.15, "stable_charges": [1, 0], "transition_levels": [{"charges": "+1/0", "above_valence_band_eV": 3.13, "below_conduction_band_eV": 0.02, "kind": "shallow donor"}]}, "structure": {"cell": {"a": 4.972, "b": 5.035, "c": 5.186, "beta": 99.64}, "sites": [["Ta", "4e", 0.207, 0.0453, 0.2839], ["O", "4e", 0.4378, 0.1742, 0.653], ["N", "4e", 0.0557, 0.744, 0.5211]], "relaxed_in": "r²SCAN", "starting_structure": "a measured one from the Crystallography Open Database"}, "ground_state": {"method": "r²SCAN", "program": "our DFT code", "energy_above_hull_meV_per_atom": 0, "magnetic_order": "none"}, "notes_on_the_results": {"notes": ["VASP then relaxed the perfect cell and two of the defect's structures in HSE06, on the same lattice. The perfect cell's atoms moved by up to 0.01 Å, which gained 0.03 eV, and the defect's structures were given the same moves beforehand. The valence-band top is the perfect cell's highest level, moved by r²SCAN's step from its k-point to the true top. The gap of 3.15 eV is HSE06's by our DFT code on r²SCAN's structure, plus the 0.03 eV by which relaxing widened it at the cell's k-point. These values leave out spin–orbit coupling, which hardly changes the ground state's gap.", "With r²SCAN, VASP also relaxed the states that are stable or nearly so in a larger supercell, of 192 atoms whose images lie 13.1 Å apart, and corrected them likewise. That changed their energies by +0.01 eV at +1. HSE06 wasn't run in that cell, and its energies at those charges are given the same changes.", "As the Fermi level rises through the gap, the defect's charge goes from +1 to 0. (+1/0) is shallow: no deeper state of its electron was found, and a hydrogen-like model with a calculated band mass of 0.9 free-electron masses binds it by roughly 0.02 eV. No negative state was found to be stable in the gap.", "Counting from the valence-band top, the study from r²SCAN's energies, in HSE06's gap of 3.12 eV on r²SCAN's structure, has (+1/0) shallow, about 0.02 eV from the conduction-band bottom by a hydrogen-like model.", "At a charge of +1, it has 4 Ta at 2.10 to 2.23 Å, 1 O at 2.47 Å and 2 N at 2.47 to 2.56 Å, where N had 4 Ta at 2.05 to 2.17 Å, 1 O at 2.49 Å and 2 N at 2.51 to 2.59 Å.", "In HSE06 some of the charge is in a band at a charge of 0, so that state is left out.", "The defect's own relaxation in HSE06 gained 0.00 eV at +1.", "At a charge of −1 the extra electrons spread widely from each of the search's usual starting structures that settled in PBEsol, whose conduction band lies too low. So four distorted starting structures were relaxed again at a k-point where that band lies 0.30 eV higher. None gave a settled structure with those electrons localised in the gap. A DX centre isn't ruled out.", "These further numbers aren't settled. A state at a charge of 0 isn't counted, since some of the charge is in a band. If it is counted, then by HSE06's own states, at +1 and 0, (+1/0) lies 0.05 eV below the conduction-band bottom. The energy of so spread an electron depends on the cell. At its one k-point, the perfect crystal's lowest empty level lies 0.19 eV above the conduction-band bottom, and the electron gains up to 0.13 eV by exchange with itself.", "The remaining notes are on the crystal's structure and ground state.", "Only estimates put some other structures of this formula higher, so one may still be lower. They rest partly on a stored DFT result in ABINIT's r²SCAN, shifted by a fit to the scale of our DFT code's r²SCAN, and partly on a structure that a learned potential relaxed, and DFT didn't."]}, "run_times": {"this_property": ["Our DFT code, r²SCAN single point (12 atoms, 80 k-points): 8 s on 4 vCPUs (AMD EPYC).", "Our DFT code, HSE06 single point with band energies (12 atoms, 80 k-points, bands at 5 k-points): 49 s on 16 vCPUs (AMD EPYC).", "Our DFT code, r²SCAN single point with band energies (12 atoms, 160 k-points, bands at 4 k-points): 14 s on 4 vCPUs (AMD EPYC).", "Our DFT code, r²SCAN DFPT Γ-point phonons, permittivity and Born charges with their ground state (12 atoms, 120 k-points, further k-points of its own for the field's response): 18 s on 16 vCPUs (AMD EPYC).", "pydefect, finite-size charge corrections, 18 runs: 2 to 4 s each on 4 vCPUs, summing to 43 s.", "Its runs, timed or not, include those on the perfect crystal, and the semilocal search for the defect's structures."]}}